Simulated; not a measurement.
{"formula": "Hf3ZrV8", "space_group": "P3m1", "property": "magnetic moments under pressure", "method": {"name": "r²SCAN, from cells of slightly less and more volume with the shape and atoms relaxed, at 0 K", "program": "dft", "known_error": "In our tests of r²SCAN on three strongly magnetic metals, the net moment's fall with pressure was within 12% of the measured one in two of them, but three times too small in YFe₂, and in 29 crystals whose d ln m/d ln V was 1 or more, another meta-GGA found no magnetic order in half, and typically differed by a factor of two in the rest."}, "notes": ["The values leave out spin–orbit coupling.", "The remaining notes are on the crystal's structure and ground state.", "r²SCAN can give a metal moments that are too large, or that the real one lacks, and can choose the wrong order."], "caution": "Some of these results are doubtful; see the notes after them.", "values": {"log_moment_slope_with_log_volume": 4.02, "hydrostatic_bulk_modulus_GPa": 113}, "structure": {"cell": {"a": 5.183, "c": 8.622}, "sites": [["Hf", "1a", 0, 0, 0], ["Hf", "1a", 0, 0, 0.3702], ["Hf", "1b", "1/3", "2/3", 0.4984], ["Zr", "1b", "1/3", "2/3", 0.8698], ["V", "1c", "2/3", "1/3", 0.4341], ["V", "1c", "2/3", "1/3", 0.9349], ["V", "3d", 0.4986, 0.5014, 0.1864], ["V", "3d", 0.8349, 0.1651, 0.683]], "relaxed_in": "r²SCAN", "starting_structure": "a calculated one from the Alexandria database"}, "ground_state": {"method": "r²SCAN", "program": "dft", "energy_above_hull_meV_per_atom": 34, "magnetic_order": "ferrimagnetic"}, "notes_on_the_results": {"notes": ["With 2% less and more volume (steps of 0.02 in ln V), and the shape and atoms relaxed, in the same magnetic order, the pressure changes by +2.32 and −2.20 GPa, which is a bulk modulus of 113 GPa. Each 1% of volume changes a by 0.28% and c by 0.45%.", "The integral of the spin density's size, which is 0.87 μB per atom, changes by −8.48% when squeezed and by +7.60% when stretched, so d ln m/d ln V is 4.02. The net moment changes by −0.090 and +0.034 μB per formula unit.", "In this method a strain lowers the structure's energy, so it is mechanically unstable, and these results are for it with its symmetry kept."]}, "run_times": {"this_property": ["r²SCAN relaxation in a fixed cell, 7 runs (12 atoms, 450 k-points, spin-polarised): from 32 s (1 step) to 75 s (4 steps) on 16 vCPUs (AMD EPYC), summing to 6.4 min."]}}